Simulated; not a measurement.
{"what": "The passage of one O₂ molecule from the gas through monolayer 1H-MoS₂ with a vacancy of one Mo and all its six S neighbours.", "series": ["Gases through monolayer 1H-MoS₂ with a vacancy of one Mo and all its six S neighbours (the gas changes)", "O₂ through openings in monolayer 1H-MoS₂ (the opening changes)", "O₂ through sheets with a vacancy of one metal and all its six chalcogen neighbours (the sheet changes)"], "method": "Plane-wave PAW DFT in VASP 6.6.1, with Gaussian smearing of 0.01 eV, and a correction of the energy for the cell's dipole. Structures, and every value that names no other method, are from r²SCAN+rVV10 on Γ alone, at its own lattice constant. Structures, paths and vibrations are on quicker settings (450 eV, coarser grids and softer datasets), and the values under energies are single points at 500 eV. At each minimum and top the next lower total moment was tried too. So was the next higher, if the free guest and the empty sheet have that much, if moments were opposed, or if the gap for turning a spin was under 1.2 eV. Where a low-lying state had two or more unpaired electrons on separate atoms, one start with those opposed was tried as well. The values of HSE06+D3(BJ), rev-vdW-DF2, RPBE+D3(0) are single points at those structures, from r²SCAN+rVV10's lowest spin state and any of another total within 0.4 eV, and not their own minima or saddles. D3 is added by the library dftd3, with no three-body term. Each value under energies includes the change that r²SCAN+rVV10 gave on a shifted 2×2 k-mesh. The periodic cell is neutral, with one guest, and the sheet free-standing, with no substrate or field. Spin is collinear, with no spin–orbit coupling. Energies are static, with no zero-point or thermal terms, except where they say so.", "search": "The learned potential PET-MAD-S 1.6 proposed the structures. It relaxed the gas from 36 random places and turns within the sheet, each at a fixed height and within 3.4 Å of the defect's middle, and from ten above it. From 5 of the lowest of those in which the gas and the sheet stayed whole, it pulled the gas out to both sides, which gave 2 whole ways through. r²SCAN+rVV10 followed the lowest 2 unlike ones from end to end, by our own optimiser: each image was relaxed across the path, with a spring to its proposed place, and the saddles of any highest humps were then converged with no spring. A saddle's order was tested only in the gas's own vibrations. Minima were relaxed in r²SCAN+rVV10 with every atom free and the cell fixed. No way was tried on which the gas comes out in pieces or changes atoms with the sheet, and reactions weren't searched for, so a lower route or minimum may exist.", "lab_check": "This kind missed four of its five marks against measurements, in r²SCAN+rVV10, one of them only for want of two rates. The barriers out of bilayer silica's cage for Ar, Kr and Xe are 1% under, 11% over and 22% over those that we infer from release temperatures on Ru (Zhong et al., Adv. Funct. Mater. 29, 1806583), so their rise from Ar to Xe is 57% too steep. Ten wells on graphene are 19% deeper in all than values scaled from graphite's, and neon's twice as deep. Three wells' heights are within 4%. Of twelve measured limits on rates through perfect sheets, ten are met, and for two we have no rate. We found no measured barrier for a known vacancy, boundary or hole, so those are unchecked.", "known_errors": "The search can miss a lower path or minimum. Eight random cases were searched again, harder and from another seed: seven gave the same within 2 meV, and one a top 16% higher. In cells 1.8 times as large, three cases on graphene and h-BN had tops and wells within 7%. The other functionals are at the main one's lattice constant, so part of their spread is strain. In graphene and h-BN, RPBE gains about 0.8 eV for each Å by which the sheet's bonds lengthen in all, which can be most of a low barrier, and rev-vdW-DF2 a third of that. On the chalcogenides that turns the relaxations' noise into up to 0.01 eV, or all of helium's well. ", "definitions": "Energies count from the free, relaxed gas and the empty sheet, unless they say otherwise. The path runs from above the sheet to below it. A height is that of the gas's centre of mass over the sheet's middle plane, as that lies about the opening. A well is a minimum in which the gas is whole, and none of its atoms lies within 1.2 times their covalent radii's sum of one of the sheet's. A minimum that fails that test counts as bonded, but for a noble gas's. The energy that is simply called the well's is that of the lowest before the path's first hump, or where the faces are alike, of any deeper one after its last, whose mirror image would come first. One within the opening is any between the first and last humps, and can lie outside the sheet. The contacts are the shortest, and the tightest for the atoms' covalent radii, and needn't be whole shells. An element's widening is the mean move, away from the gas and within the sheet's plane, of its atom that is nearest to the gas and any up to 0.3 Å further. A tilt is the angle of the molecule's axis from the upward normal.", "doubts": ["Some of these results are doubtful; see the notes after them."], "empty_sheet": {"cell": "Mo26S48", "lattice_constant_A": 3.176, "faces_are_alike": true, "widest_straight_channel_radius_to_the_nuclei_A": 3.09, "cell_moment_muB": {"r²SCAN+rVV10": 6.0, "HSE06+D3(BJ)": 6.0, "rev-vdW-DF2": 6.0, "RPBE+D3(0)": 6.0}, "largest_opposed_moments_in_the_atoms'_spheres_muB": {"HSE06+D3(BJ)": [1.12, -0.21]}, "gap_between_the_cells_levels_at_Γ_eV": {"r²SCAN+rVV10": 0.27, "HSE06+D3(BJ)": 0.69}, "about": "It was relaxed from the lowest form that an earlier search, in our DFT code, had found from starts near the plain cut. One whose atoms have hopped to other sites could be lower.", "largest_move_as_the_opening_relaxed_A": 0.31}, "free_gas": {"bonds_A": ["O–O 1.223"], "moment_muB": {"r²SCAN+rVV10": 2.0, "HSE06+D3(BJ)": 2.0, "rev-vdW-DF2": 2.0, "RPBE+D3(0)": 2.0}}, "outcome": "There is no barrier to give, as no path gave a reliable top. The gas bonds to the opening on its way, so it may stay there, and block it or react further, instead of passing. The search met a minimum in which the gas has broken, 9.61 eV under the free gas in r²SCAN+rVV10, which includes any change in the sheet's own form. The barrier to that wasn't calculated.", "energies": {"well_over_the_free_gas_eV": {"r²SCAN+rVV10": -0.16, "HSE06+D3(BJ)": -0.15, "rev-vdW-DF2": -0.124, "RPBE+D3(0)": -0.118}, "bonded_minimum_over_the_free_gas_eV": {"r²SCAN+rVV10": -9.61, "HSE06+D3(BJ)": -9.64, "rev-vdW-DF2": -9.58, "RPBE+D3(0)": -8.92}}, "agreement": {"well_over_the_free_gas": "The 4 functionals span 0.042 eV (26% of r²SCAN+rVV10's value), and agree on the sign."}, "well_before_the_top": {"height_A": 3.26, "from_the_axis_A": 0.9, "tilt_degrees": 67, "own_bonds_A": ["O–O 1.224"], "closest_contacts_A": ["O to Mo 3.98", "O to Mo 4.00", "O to S 3.51", "O to S 3.53", "O to S 3.57", "O to S 3.58"], "bader_charge_e": -0.03, "largest_move_of_a_sheet_atom_A": 0.01, "cell_moment_muB": {"r²SCAN+rVV10": 8.0, "HSE06+D3(BJ)": 8.0, "rev-vdW-DF2": 8.0, "RPBE+D3(0)": 8.0}, "largest_opposed_moments_in_the_atoms'_spheres_muB": {"HSE06+D3(BJ)": [1.12, -0.2]}, "gap_between_the_cells_levels_at_Γ_eV": {"r²SCAN+rVV10": 0.26, "HSE06+D3(BJ)": 0.68}}, "bonded_minimum": {"height_A": 0.0, "from_the_axis_A": 0.81, "tilt_degrees": 76, "own_bonds_A": ["O–O 2.798"], "closest_contacts_A": ["O to Mo 1.91", "O to Mo 1.91", "O to Mo 1.93", "O to Mo 1.93"], "bader_charge_e": -2.02, "largest_move_of_a_sheet_atom_A": 0.19, "cell_moment_muB": {"r²SCAN+rVV10": 2.0, "HSE06+D3(BJ)": 2.0, "rev-vdW-DF2": 2.0, "RPBE+D3(0)": 2.0}, "largest_opposed_moments_in_the_atoms'_spheres_muB": {"HSE06+D3(BJ)": [1.0, -0.4]}, "gap_between_the_cells_levels_at_Γ_eV": {"r²SCAN+rVV10": 0.47, "HSE06+D3(BJ)": 1.0}}, "structures": {"about": "Cartesian positions in Å, from r²SCAN+rVV10, of the guest and then of 24 of the sheet's atoms about its way.", "cell": [[14.29, 8.25, 0.0], [-14.29, 8.25, 0.0], [0.0, 0.0, 17.0]], "empty": ["Mo 3.09 -0.19 0.00", "S 4.69 -0.92 1.57", "S 4.69 -0.92 -1.57", "Mo -4.65 2.69 0.00", "S -2.93 1.67 1.52", "S -2.93 1.67 -1.52", "Mo -1.40 2.75 0.00", "S -1.55 4.52 1.56", "S -1.55 4.52 -1.56", "Mo 1.40 2.75 0.00", "S 2.93 1.67 1.52", "S 2.93 1.67 -1.52", "Mo 0.00 5.49 0.00", "S 1.55 4.52 1.56", "S 1.55 4.52 -1.56", "Mo 4.65 2.69 0.00", "Mo -1.74 -2.59 0.00", "S 0.00 -3.36 1.51", "S 0.00 -3.36 -1.51", "Mo 1.74 -2.59 0.00", "S 3.16 -3.60 -1.58", "S -4.69 -0.92 1.57", "S -4.69 -0.92 -1.57", "Mo -3.09 -0.19 0.00"], "well_before_the_top": ["O 0.04 1.46 3.50", "O -0.03 0.34 3.02", "Mo 3.09 -0.19 0.00", "S 4.69 -0.92 1.57", "S 4.69 -0.92 -1.57", "Mo -4.65 2.69 0.00", "S -2.93 1.67 1.52", "S -2.93 1.67 -1.53", "Mo -1.40 2.75 0.00", "S -1.55 4.52 1.56", "S -1.55 4.52 -1.56", "Mo 1.40 2.75 0.00", "S 2.93 1.67 1.52", "S 2.93 1.67 -1.53", "Mo 0.00 5.49 0.00", "S 1.55 4.52 1.56", "S 1.55 4.52 -1.56", "Mo 4.65 2.69 0.00", "Mo -1.74 -2.59 0.00", "S 0.00 -3.35 1.51", "S 0.00 -3.36 -1.51", "Mo 1.74 -2.59 0.00", "S 3.16 -3.60 -1.57", "S -4.69 -0.92 1.57", "S -4.69 -0.92 -1.57", "Mo -3.09 -0.19 0.00"], "bonded_minimum": ["O -0.02 1.58 0.34", "O -1.38 -0.77 -0.34", "Mo 3.13 -0.11 0.01", "S 4.71 -0.91 1.56", "S 4.70 -0.91 -1.56", "Mo -4.73 2.73 0.00", "S -3.08 1.77 1.56", "S -3.07 1.79 -1.56", "Mo -1.55 2.71 -0.01", "S -1.60 4.51 1.54", "S -1.59 4.53 -1.55", "Mo 1.52 2.67 0.00", "S 3.05 1.71 1.55", "S 3.03 1.72 -1.56", "Mo 0.00 5.45 0.00", "S 1.59 4.49 1.54", "S 1.58 4.50 -1.54", "Mo 4.70 2.72 -0.01", "Mo -1.55 -2.65 0.00", "S 0.03 -3.48 1.56", "S 0.04 -3.50 -1.55", "Mo 1.66 -2.65 -0.01", "S 3.15 -3.62 -1.56", "S -4.72 -0.89 1.55", "S -4.70 -0.87 -1.54", "Mo -3.12 -0.01 0.01"]}, "notes_on_the_results": {"doubts": ["Another proposed path gave no reliable top, and could be lower.", "1 of the proposed minima didn't relax in DFT, and could be lower."]}, "run_times": ["r²SCAN+rVV10 relaxations of the perfect sheet's unit in VASP, at eight lattice constants (3 atoms): 1,317 s on 8 vCPUs (AMD EPYC).", "r²SCAN+rVV10 relaxation in VASP, with any trials of other spin states, 6 runs (74 to 76 atoms): 4,249 to 22,246 s each on 32 vCPUs (AMD EPYC, Intel Xeon).", "r²SCAN+rVV10 relaxation in VASP, with any trials of other spin states (2 atoms): 500 s on 8 vCPUs (AMD EPYC).", "a search for resting places and paths, by the learned potential PET-MAD-S 1.6 (76 atoms): 2,425 s on 8 vCPUs (Intel Xeon).", "r²SCAN+rVV10 relaxation of one image across its path, in VASP, 81 runs (76 atoms): 1,780 to 16,424 s each on 16 vCPUs (AMD EPYC, Intel Xeon).", "r²SCAN+rVV10 search for the lowest crossing of two spin states, in VASP, 5 runs (76 atoms): 5,318 to 18,346 s each on 32 vCPUs (AMD EPYC, Intel Xeon).", "r²SCAN+rVV10 search for a saddle in VASP, which didn't settle, 2 runs (76 atoms): 12,060 to 16,224 s each on 32 vCPUs (AMD EPYC, Intel Xeon).", "single points in VASP, with any trials of other spin states, by r²SCAN+rVV10, rev-vdW-DF2, RPBE+D3(0), 5 runs (74 to 76 atoms): 11,906 to 24,675 s each on 16 vCPUs (AMD EPYC, Intel Xeon).", "single points in VASP, with any trials of other spin states, by r²SCAN+rVV10, HSE06+D3(BJ), 5 runs (74 to 76 atoms): 7,999 to 31,167 s each on 32 vCPUs (AMD EPYC, Intel Xeon).", "single points in VASP, with any trials of other spin states, by r²SCAN+rVV10 (74 atoms): 10,593 s on 16 vCPUs (AMD EPYC).", "the guest's vibrations by finite differences, in r²SCAN+rVV10, in VASP (2 atoms): 1,235 s on 8 vCPUs (AMD EPYC).", "single points in VASP, with any trials of other spin states, by r²SCAN+rVV10, rev-vdW-DF2, RPBE+D3(0) (2 atoms): 970 s on 8 vCPUs (Intel Xeon).", "single points in VASP, with any trials of other spin states, by r²SCAN+rVV10, HSE06+D3(BJ) (2 atoms): 461 s on 8 vCPUs (AMD EPYC).", "single points in VASP, with any trials of other spin states, by r²SCAN+rVV10 (2 atoms): 155 s on 8 vCPUs (AMD EPYC)."]}